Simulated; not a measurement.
{"formula": "Na3PtSc3O8", "space_group": "R-3m", "property": "spin–orbit splittings at the band edges", "method": {"name": "r²SCAN with spin–orbit coupling", "program": "dft", "known_error": "In our tests on 11 semiconductors with no atom heavier than tellurium, r²SCAN's split-off energies were typically 5% under the measured ones (in Carrier and Wei, arXiv:cond-mat/0403409), while its gaps are usually too narrow, and its spin splittings have had only one test against measurement (Sakano et al., arXiv:1205.3005)."}, "notes": ["The bands, and so the gap, were made self-consistent with spin–orbit coupling, with no atom moved.", "The crystal has an inversion, which with time reversal keeps every level twofold, so no band's spins are split.", "Coordinates of k are in the reciprocal axes of the conventional cell.", "The remaining notes are on the crystal's structure and ground state.", "In our tests on compounds of Rh, Ir, Pd, Pt or Au with oxygen or a halogen, the gap in r²SCAN was typically 30 to 50% narrower than HSE06's, which may itself be too wide.", "With spin–orbit coupling a gap in r²SCAN is usually too narrow, so it needn't be nearer the real one than the gap without."], "values": {"r²SCAN_gap_without_the_coupling_eV": 2.47, "r²SCAN_gap_with_the_coupling_eV": 2.37, "valence_top_at": "zone-boundary point k = (0, 0.5, 1)", "conduction_bottom_at": "zone-boundary point k = (0, 0.5, 1)", "valence_spin_splitting_meV": 0, "valence_spin_splitting_coefficient_α_eV_Å": 0, "conduction_spin_splitting_meV": 0, "conduction_spin_splitting_coefficient_α_eV_Å": 0}, "structure": {"cell": {"a": 6.255, "c": 16.279}, "sites": [["Na", "9d", 0.5, 0, 0.5], ["Pt", "3a", 0, 0, 0], ["Sc", "9e", 0.5, 0, 0], ["O", "6c", 0, 0, 0.2666], ["O", "18h", 0.1613, 0.8387, 0.0666]], "relaxed_in": "r²SCAN", "starting_structure": "a calculated one from the Alexandria database"}, "ground_state": {"method": "r²SCAN", "program": "dft", "energy_above_hull_meV_per_atom": 16, "magnetic_order": "none"}, "notes_on_the_results": {"notes": ["Without the coupling, neither edge is a threefold level that lies clear of the other bands, so no split-off energy is given."]}, "run_times": {"this_property": ["r²SCAN+SOC single point with band energies (15 atoms, 4×4×4 k-mesh, with a search for the band edges over many further k-points): 9 s on 16 vCPUs (Intel Xeon)."]}}